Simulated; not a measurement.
{"formula": "CoP2", "space_group": "P2_1/c", "property": "relaxed structure and formation energy", "method": {"name": "r²SCAN", "program": "dft", "known_error": "On compounds other than oxides and halides in our tests, it missed measured formation enthalpies by 0.06 eV per atom and volumes by 1.6% on average. Its competing phases and elements may have used any of our builds. Put on one zero, their energies agreed within 0.13 meV per atom in nine of ten, but about one magnetic run in fifty ended in another state."}, "notes": ["A learned potential took the relaxation's first steps, and DFT finished it. No distortion of lower symmetry was looked for, except any that an order of spins or orbitals brings, so the crystal may be unstable against one.", "The hull is built from a list of measured and predicted phases of these elements, in the same method. Most of those were relaxed by a learned potential and then loosely by DFT, which in a few left the potential's cell as it was.", "In our tests the cohesive energies of 22 transition metals missed by 0.4 eV per atom on average, and a compound carries its elements' errors in proportion.", "A label such as P1 counts that element's sites, in the structure's order.", "r²SCAN puts the magnetic metals Cr, Fe and Co too low in energy beside many of their compounds, so one that has been made can seem unstable, most of all where that element is among its competing phases. In our tests, the formation energies of CoSb, Co₂P, Zr₂Co, HfCo₂, FeGe, FeSi and Cr₃Si lay about 0.1 to 0.2 eV per atom above measured ones, but those of Pt's alloys with Cr or Fe (CrPt₃, FePt, FePt₃ and Fe₃Pt) lay about as far below."], "caution": "Some of these results are doubtful; see the notes after them.", "values": {"formation_energy_eV_per_atom": -0.519, "energy_above_hull_meV_per_atom": 0, "cohesive_energy_eV_per_atom": 4.35, "band_gap_eV": 0.56, "gap_is_direct": false, "least_direct_gap_eV": 0.58, "density_g_per_cm3": 5.17, "volume_Å3_per_atom": 12.93, "magnetic_order": "none", "dimensions_of_bonding": 3, "is_polar": false, "nearest_neighbours_Å": {"Co–P": 2.19, "P–P": 2.22}, "neighbours": {"Co": "6 P at 2.19 to 2.28 Å and 1 Co at 2.65 Å [CoP₆ octahedron, angles 80 to 106°]", "P1": "3 Co (1 at 2.19 and 2 at 2.20 Å) and 1 P at 2.22 Å", "P2": "1 P at 2.22 Å and 3 Co (2 at 2.27 and 1 at 2.28 Å)"}, "lowest_mixture_of_other_formulas": [{"formula": "CoP3", "space_group": "Im-3", "share_of_atoms": 0.667, "formation_energy_eV_per_atom": -0.511, "structure_is_from": "the Materials Project"}, {"formula": "CoP", "space_group": "Pnma", "share_of_atoms": 0.333, "formation_energy_eV_per_atom": -0.505, "structure_is_from": "the Materials Project"}], "energy_above_that_mixture_meV_per_atom": -10}, "measured": ["Measured at an unlisted temperature: a = 5.551 Å, b = 5.549 Å, c = 5.614 Å and β = 114.71° (Jeitschko et al., Journal of Solid State Chemistry 52, 320, 1984; COD 1536136). The relaxed volume is 1.2% smaller. In the measured cell, the relaxed fractional coordinates put every atom within 0.02 Å of its measured place.", "Measured: band gap 0.34 eV (powder, temperature dependence of resistivity).", "Measured: density 5.08 g/cm³ (monoclinic, 300 K)."], "structure": {"cell": {"a": 5.519, "b": 5.523, "c": 5.586, "beta": 114.34}, "sites": [["Co", "4e", 0.2279, 0.0019, 0.2123], ["P", "4e", 0.1607, 0.1279, 0.8187], ["P", "4e", 0.3424, 0.6262, 0.1327]], "relaxed_in": "r²SCAN", "before_relaxation": {"source": "a measured one from the Crystallography Open Database", "space_group": "P2_1/c", "cell": {"a": 5.551, "b": 5.549, "c": 5.614, "beta": 114.71}, "sites": [["Co", "4e", 0.2292, 0.0012, 0.2141], ["P", "4e", 0.1617, 0.1279, 0.818], ["P", "4e", 0.341, 0.6267, 0.1352]]}}, "notes_on_the_results": {"notes": ["With a gap as narrow as this crystal's, r²SCAN can put the wrong valley lowest, as it does in Ge.", "Through its 6 P, Co shares edges with 2 Co, and corners with 8 Co (Co–P–Co 120 to 126°).", "The formation energy is relative to ferromagnetic fcc Co (lower in r²SCAN than its usual form) and black P (measured enthalpies usually start from red P or else from white P, which lies higher).", "Learned potentials relaxed some other structures of this formula and put them higher, and DFT didn't calculate them, so one may still be lower. The nearest is in space group Pnnm, and is estimated to lie about 35 meV per atom higher.", "The relaxed crystal is itself among the listed phases, one from the Materials Project, and the Materials Project or the COD lists a sample in its space group.", "No moments survive from a start with parallel spins.", "The band gap is indirect, from the zone-boundary point k = (0.5, 0, 0) to a point near k = (0.04, 0, 0.22). The least direct gap lies at the zone-boundary point k = (0.5, 0, 0). Here k is in the reciprocal axes of the conventional cell.", "At its size, the gap in r²SCAN is typically 20 to 40% too narrow, by our tests, and can be under half the real one."]}, "run_times": {"relaxation_and_ground_state": ["The learned potential PET-OMat, first guess at the structure, which DFT may not use (12 atoms): 7 s on 4 vCPUs (Intel Xeon).", "r²SCAN single point, 3 runs (12 atoms): from 8 s (60 k-points, spin-polarised) to 11 s (256 k-points) on 4 vCPUs (AMD EPYC), summing to 29 s.", "r²SCAN relaxation (12 atoms, 128 k-points, 5 steps): 8 s on 16 vCPUs (Intel Xeon).", "r²SCAN single point with band energies (12 atoms, 150 k-points, bands at 245 k-points): 8 s on 16 vCPUs (Intel Xeon).", "r²SCAN single point with band energies (12 atoms, 150 k-points, bands at 67 k-points): 11 s on 4 vCPUs (AMD EPYC).", "Together these used 7.4 vCPU-minutes."]}}